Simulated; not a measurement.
{"formula": "CsErMnCl6", "space_group": "P312", "property": "refractive index and optical absorption", "method": {"name": "r²SCAN+U+rVV10 by independent particles, moved to HSE06's gap, without excitons, local fields, phonons or spin–orbit coupling", "program": "our DFT code", "known_error": "We have no test on magnets or with 4f electrons held in the core, and in our tests on 54 other crystals with direct gaps over 1.2 eV, it missed the refractive index measured below the gap by 3% on average."}, "notes": ["In a magnet one shift for all transitions is crude, and those within an ion's own shell, which colour many such crystals, are missing. The 4f electrons of Er are held in the core, so every transition from or to them is missing, and the real crystal can absorb light below these onsets.", "The onsets share the error of HSE06's gap. We have no test on such salts of divalent manganese, and in our tests on ten ionic halides without moments, to which it gave 4 to 6 eV, HSE06 was 1.1 to 2.6 eV narrower than the measured band gap.", "The remaining notes are on the crystal's structure and ground state.", "Er is calculated as trivalent, with its 4f electrons held in the core, so their moment and levels are left out. Its PAW file is pslibrary's, regenerated with an added f projector that was set by agreement with VASP.", "In our tests on five chlorides and bromides, the gap in r²SCAN with a U was up to 1.5 eV too narrow.", "r²SCAN+U+rVV10 can choose the wrong magnetic order, or give one to a crystal that really has none."], "caution": "The crystal's structure or ground state is in some doubt; see the notes after the results.", "structure": {"cell": {"a": 6.681, "c": 7.68}, "sites": [["Cs", "1a", 0, 0, 0], ["Er", "1d", "1/3", "2/3", 0.5], ["Mn", "1f", "2/3", "1/3", 0.5], ["Cl", "6l", 0.3763, 0.0071, 0.3069]], "relaxed_in": "r²SCAN+U+rVV10 (U = 1.7 eV on Mn)", "starting_structure": "a calculated one from the Alexandria database"}, "values": {"refractive_index_at_long_wavelengths": 1.64, "electronic_permittivity": 2.7, "refractive_index_at_589_nm": 1.67, "refractive_index_at_589_nm_by_polarisation": {"across c": 1.67, "along c": 1.66}, "birefringence_at_long_wavelengths": 0.005, "birefringence_at_589_nm": 0.006, "abbe_number": 43, "onset_of_direct_absorption_at_1_per_μm_eV": 5.81, "onset_above_band_gap_eV": 0.29, "onset_of_direct_absorption_at_10_per_μm_eV": 6.82, "direct_absorption_at_589_nm_per_μm": 0, "efficiency_of_an_ideal_solar_cell_0.5_μm_thick_by_direct_absorption_percent": 0.0}, "ground_state": {"method": "r²SCAN+U+rVV10", "program": "our DFT code", "energy_above_hull_meV_per_atom": 37, "magnetic_order_without_4f_moments": "ferromagnetic", "kind_of_order_is_decided_in_this_method": false}, "notes_on_the_results": {"notes": ["Every transition is moved up by 0.84 eV, which makes the least direct gap 5.62 eV, as in HSE06. The band gap in HSE06 is 5.52 eV, and without a phonon or the flip of a spin nothing is absorbed between the two.", "The transition across r²SCAN+U+rVV10's least direct gap, at Γ, is weak: its Kane energy 2|p|²/m is 0.31 eV, as a mean over polarisations (0.46 across c and 0.00 along c). That is summed over the 2 transitions within about 0.03 eV of the lowest. The first transition at that point whose mean Kane energy is 1 eV or more lies 1.07 eV higher.", "Some polarisation reaches 1 per μm at 5.77 eV, and at 6.21 eV all of them do, a spread of 0.44 eV. By axis, it is first reached at 5.77 eV across c and 6.16 eV along c. In between, the strongest absorption falls back to 0.66 per μm, at 6.15 eV.", "Up to 13 eV, the mean ε₂, smoothed by 0.1 eV, has peaks of 3.4 at 7.4 eV, 3.7 at 9.4 eV and 3.2 at 10.7 eV.", "The remaining notes are on the crystal's structure and ground state.", "The magnetic order is undecided, since the lowest states are too close to rank with confidence.", "The gap depends on the order: in r²SCAN+U+rVV10 and on the same k-points, another state, with opposed spins and no net moment, has a gap that is 0.08 eV wider."]}, "run_times": {"this_property": ["Our DFT code, HSE06 single point with band energies (9 atoms, 3×3×3 k-mesh, bands at 7 k-points, spin-polarised): 4.2 min on 16 vCPUs (Intel Xeon).", "Our DFT code, r²SCAN+U+rVV10 single point with independent-particle optics (9 atoms, 192 k-points, 103 bands, k·p interpolation between the k-points, spin-polarised): 63 s on 16 vCPUs (Intel Xeon).", "Our DFT code, r²SCAN+U+rVV10 single point with independent-particle optics (9 atoms, 192 k-points, 1 k-point for the optics, 38 empty bands, spin-polarised): 46 s on 16 vCPUs (Intel Xeon).", "Together these used 97 vCPU-minutes."]}}